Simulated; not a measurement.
{"formula": "RhAs2O6", "space_group": "C2/m", "property": "magnetic ordering temperature, exchange couplings and magnons", "method": {"name": "r²SCAN fit to collinear orders' energies, with a classical Monte Carlo", "program": "The DFT code and UppASD 6.0.2", "known_error": "On insulators in our tests, it came within a quarter of the measured ordering temperature for 8 of 17, and was mostly too high."}, "notes": ["These values belong to the calculated collinear order, which may well not be the real one, and another order would have others.", "The couplings are from the energies of collinear orders, with the relaxed crystal held. 15 runs were made, in cells of up to 72 atoms. The k-meshes have 30 to 63 points.", "The model leaves out anisotropy, which can hold a collinear order against a small gain.", "The Curie–Weiss temperature is much rougher than an ordering temperature, and can have the wrong sign where couplings compete.", "A coupling's neighbours are the number of such pairs that an atom of its first site has, on average.", "With the same couplings, quantum spins S would have mean-field and Curie–Weiss temperatures (S + 1)/S times as large as these classical ones.", "The remaining notes are on the crystal's structure and ground state.", "r²SCAN can choose the wrong magnetic order, or give one to a crystal that really has none."], "caution": "Some of these results are doubtful; see the notes after them.", "structure": {"cell": {"a": 4.928, "b": 8.241, "c": 4.583, "beta": 95.36}, "sites": [["Rh", "2a", 0, 0, 0], ["As", "4h", 0, 0.3344, 0.5], ["O", "4i", 0.3874, 0, 0.7196], ["O", "8j", 0.1678, 0.1838, 0.2774]], "relaxed_in": "r²SCAN", "starting_structure": "a calculated one from the Open Quantum Materials Database"}, "values": {"neel_temperature_K": null, "mean_field_temperature_K": null, "curie_weiss_temperature_K": -29, "model_keeps_the_order": false, "magnon_bandwidth_meV": null, "mean_spins_with_what_they_induce_μB": {"Rh": 1.0}, "chief_couplings": [{"pair": "Rh–Rh", "distance_Å": 4.58, "neighbours": 2, "spins": "half opposed", "J_meV": 0.05}, {"pair": "Rh–Rh", "distance_Å": 4.8, "neighbours": 4, "spins": "half opposed", "J_meV": 0.16}, {"pair": "Rh–Rh", "distance_Å": 6.48, "neighbours": 4, "spins": "parallel", "J_meV": 0.35}, {"pair": "Rh–Rh", "distance_Å": 6.79, "neighbours": 4, "spins": "opposed", "J_meV": -0.05}, {"pair": "Rh–Rh", "distance_Å": 7.04, "neighbours": 2, "spins": "half opposed", "J_meV": -4.69}]}, "ground_state": {"method": "r²SCAN", "program": "dft", "energy_above_hull_meV_per_atom": 62, "magnetic_order": "antiferromagnetic"}, "notes_on_the_results": {"notes": ["They are fitted to E = −Σ J e·e over pairs of unit vectors, so a positive J favours parallel spins. There are 7 couplings, out to 7.0 Å, which take in those of longer bonds. Of the couplings, 2 are too small to tell from none, and taken as none. The fit misses the energies by 0.05 meV per spin, where those energies span 10 meV per spin. One of the orders lies 4.1 meV per spin below the calculated order.", "All of one atom's couplings add up to: Rh +1.62 meV. In such a sum each counts as positive where it favours this order. In the model, parallel spins lie 4.5 meV per spin above this order, with the structure held.", "Cooled in UppASD, the model ends in a spiral or canted state, 4.8 meV per spin below this order. That gain is 85.6% of the cooled state's energy. In that state the Rh–Rh pairs at 4.80 Å that are opposed in this order have a mean cosine of +0.50, and the Rh–Rh pairs at 7.04 Å that are parallel in this order have a mean cosine of −1.00.", "In a classical Monte Carlo (UppASD) the cooled state orders at 22 K, against 44 K in mean field. Since that state isn't the collinear order that was calculated, neither of its temperatures is given as a value.", "The remaining notes are on the crystal's structure and ground state.", "The crystal's relaxation began in space group P-31m with 9 atoms in the primitive cell, and didn't keep that symmetry.", "Against the structure on which the magnetic orders were first compared, the lowest one's relaxation strains the crystal by up to 6.0% and shifts atoms by up to 0.11 Å.", "Without a U, the gap in r²SCAN of a compound with moments on an open d shell can be several times too narrow.", "The ground state leaves out spin–orbit coupling, which is strong on Rh, and can change or remove the moments, and with them the order and any gap."]}, "run_times": {"this_property": ["r²SCAN single point, 15 runs (spin-polarised): from 15 s (36 atoms, 63 k-points) to 57 s (72 atoms, 30 k-points) on 16 vCPUs (AMD EPYC), summing to 8.2 min.", "UppASD, classical Heisenberg Monte Carlo temperature scan with the model's ground state (4 spins and 32 couplings per cell, supercells of some thousands of spins): 24 s on 16 vCPUs (AMD EPYC).", "Together these used 2.3 vCPU-hours."]}}